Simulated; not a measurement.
{"formula": "BiFeIn2O6", "space_group": "R3", "property": "lattice thermal conductivity", "of": {"temperature_K": 600}, "method": {"name": "the phonons' Boltzmann equation with three-phonon, four-phonon and isotope scattering but none by spins, and wave-like tunnelling between branches, on forces from r²SCAN+U", "program": "The DFT code, phono3py 4.13 and FourPhonon 1.3, with our own scripts for the force constants", "known_error": "In our test of r²SCAN near 300 K on 7 crystals with such strongly damped phonons, it was typically a factor of 1.4 from the measured value, and mostly too low. None of those was a metal or a magnet, or held hydrogen."}, "notes": ["The crystal is taken as perfectly ordered, and any mixing of its elements on one kind of site, as in a solid solution, would usually lower the conductivity, and greatly if their masses differ widely.", "The conductivity is a mean over directions, for the perfect lattice as it is at 0 K, whether or not that survives to this temperature.", "The force constants were fitted to the forces in 70 randomly displaced supercells, with Born charges found by perturbation theory with PBEsol+U, on the crystal as relaxed in that, with a U of 3.5 eV on Fe.", "The strongest bonds set the cubic forces' share, which says little of a loosely held atom.", "The carriers' medians are weighted by the heat that each mode carries, and that of the free path needn't be the product of the other two. These medians follow whichever modes still carry the heat, so more scattering can raise them.", "Branches are counted from the lowest at each wavevector.", "The phonons' mesh has 1,089 wavevectors, and a listed mode's share of the heat is that of all its equivalent wavevectors together. The modes nearest Γ also stand for the longer waves that the mesh misses, so their shares, and those of the lowest frequencies, depend on the mesh.", "Tunnelling between branches is in the conductivity, and is left out of the shares of the heat and of the medians.", "An element's sites are numbered in the order in which the structure lists them.", "The heat capacity and the diffusivity too are the vibrations' alone.", "Wavevectors q are in the reciprocal axes of the conventional cell.", "The vibrations are calculated without spin–orbit coupling, which can shift them with such heavy atoms.", "The remaining notes are on the crystal's structure and ground state.", "In our tests on oxides, the gap in r²SCAN with a U missed measured ones by 0.5 eV on average, and was about as often too wide as too narrow.", "r²SCAN+U can choose the wrong magnetic order, or give one to a crystal that really has none."], "caution": "Some of these results are doubtful; see the notes after them.", "structure": {"cell": {"a": 5.531, "c": 14.667}, "sites": [["Bi", "3a", 0, 0, 0], ["Fe", "3a", 0, 0, 0.485], ["In", "3a", 0, 0, 0.2733], ["In", "3a", 0, 0, 0.7823], ["O", "9b", 0.0291, 0.2915, 0.3862], ["O", "9b", 0.0232, 0.6809, 0.5447]], "relaxed_in": "r²SCAN+U (U = 2.5 eV on Fe)", "starting_structure": "a calculated one from the Alexandria database"}, "values": {"conductivity_W_per_m_K": 2.3, "conductivity_by_axis_W_per_m_K": {"a": 2.4, "b": 2.4, "c": 2.2}, "isotopically_pure_conductivity_W_per_m_K": 2.3, "conductivity_in_100_nm_grains_W_per_m_K": 1.9, "conductivity_by_axis_within_one_100_nm_grain_W_per_m_K": {"a": 1.9, "b": 1.9, "c": 1.8}, "frequency_below_which_heat_is_carried_in_100_nm_grains_cm-1": {"50%": 53, "90%": 197}, "percent_of_heat_by_the_lowest_three_branches_in_100_nm_grains": 77, "lattice_thermal_diffusivity_mm2_per_s": 0.76, "isochoric_heat_capacity_MJ_per_m3_K": 3.03, "heat_carriers": {"median_free_path_nm": 26, "median_speed_km_per_s": 2.6, "median_lifetime_ps": 7.1, "percent_of_heat_capacity_that_carries_half_the_heat": 0.31}, "frequency_below_which_heat_is_carried_cm-1": {"50%": 44, "90%": 158}, "percent_of_heat_by_frequency_cm-1": {"0 to 50": 55, "50 to 100": 28, "100 to 150": 6, "150 to 200": 4, "200 to 250": 2, "250 to 300": 2, "over 300": 4}, "percent_of_heat_by_branch": {"1": 21, "2": 34, "3": 29, "4": 1, "5": 1, "6": 2, "7 to 30": 12}, "modes_that_carry_the_most_heat": [{"branch": 3, "at": "q = (1/11, 0, 0)", "equivalent_wavevectors": 6, "frequency_cm-1": 38, "speed_km_per_s": 5.8, "lifetime_ps": 17, "percent_of_heat": 10.1}, {"branch": 2, "at": "q = (1/11, 0, 0)", "equivalent_wavevectors": 6, "frequency_cm-1": 19, "speed_km_per_s": 3.0, "lifetime_ps": 36, "percent_of_heat": 5.6}, {"branch": 2, "at": "q = (1/11, 0, 1/3)", "equivalent_wavevectors": 6, "frequency_cm-1": 27, "speed_km_per_s": 2.7, "lifetime_ps": 28, "percent_of_heat": 3.5}, {"branch": 3, "at": "q = (0, 0, 1/3)", "equivalent_wavevectors": 2, "frequency_cm-1": 38, "speed_km_per_s": 4.8, "lifetime_ps": 18, "percent_of_heat": 3.5}, {"branch": 2, "at": "q = (0, 1/11, 1/3)", "equivalent_wavevectors": 6, "frequency_cm-1": 29, "speed_km_per_s": 2.9, "lifetime_ps": 22, "percent_of_heat": 3.4}, {"branch": 1, "at": "q = (1/11, 0, 0)", "equivalent_wavevectors": 6, "frequency_cm-1": 15, "speed_km_per_s": 2.4, "lifetime_ps": 30, "percent_of_heat": 3.1}, {"branch": 3, "at": "q = (1/11, 0, 1/3)", "equivalent_wavevectors": 6, "frequency_cm-1": 53, "speed_km_per_s": 5.1, "lifetime_ps": 6.6, "percent_of_heat": 3.1}, {"branch": 1, "at": "q = (0, 1/11, 1/3)", "equivalent_wavevectors": 6, "frequency_cm-1": 26, "speed_km_per_s": 2.6, "lifetime_ps": 24, "percent_of_heat": 3.0}], "heat_capacity_weighted_anharmonic_linewidth_percent_of_frequency": 7.4, "cubic_forces_at_classical_thermal_displacements_percent_of_harmonic": 23, "four_phonon_percent_of_heat_carrying_phonons_scattering": 12, "tunnelling_percent_of_conductivity": 30}, "ground_state": {"method": "r²SCAN+U", "program": "dft", "energy_above_hull_meV_per_atom": 94, "magnetic_order": "antiferromagnetic"}, "notes_on_the_results": {"notes": ["The forces are those of the antiferromagnetic state that was calculated, at 0 K. Its spins then have less symmetry than the crystal, so the fit averages the force constants over their domains, and misses the harmonic forces by 0.5%. Heat that the spins carry is left out, and so is their scattering of phonons. That scattering would lower the lattice's part, above all where the spins are disordered. In our test at 300 K, MnF₂, MnO and MnTe, and NiO and Fe₂O₃ with a U, came out at 0.7 to 1.4 times their measured conductivities, but Cr₂O₃ at 3.4 times.", "The conductivity would be 9% higher without four-phonon scattering, and unchanged in the relaxation-time approximation.", "Our own correction for the longest sound waves, which phono3py's mesh samples poorly, gives 12% of the conductivity.", "The grains' walls are taken to scatter every phonon. The conductivity in grains includes 0.70 W/(m K) of tunnelling, which was calculated again with the walls' scattering added to the modes' widths. The values by axis within one grain include tunnelling.", "Tunnelling isn't calculated again for the mean values without four-phonon scattering and with one isotope of each element, but is held at 0.70 W/(m K).", "By the fitted force constants, the lowest optical mode at Γ is 109 cm⁻¹, moving the atoms mostly along c, with 48% of its kinetic energy on Bi and 36% on In (36% on In1); and the lowest mode of the waves that double the cell, at q = (1/2, 0, 1/2), is 61 cm⁻¹, moving the atoms mostly perpendicular to c, with 52% of its kinetic energy on Bi, 27% on In (15% on In2 and 12% on In1) and 17% on O (12% on O1). A mode can be low because its atoms are heavy, so these shares needn't show which atom is held most loosely.", "At 600 K its phonons are strongly damped. Heat then also shifts their frequencies, which is left out, and can change the value by a third or more.", "A separate calculation of its harmonic spectrum, by frozen waves, found no imaginary mode at its own wavevectors."]}, "run_times": {"this_property": ["Drawing of randomly displaced supercells: 2 s on 4 vCPUs (Intel Xeon).", "r²SCAN+U single point, 74 runs (spin-polarised): from 11 s (60 atoms, 6 k-points) to 2.0 min (100 atoms, 6 k-points) on 16 vCPUs, summing to 58 min.", "PBEsol+U single point (20 atoms, 32 k-points, spin-polarised): 15 s on 4 vCPUs (Intel Xeon).", "PBEsol+U single point (20 atoms, 168 k-points, spin-polarised): 27 s on 16 vCPUs (Intel Xeon).", "PBEsol+U relaxation (20 atoms, 32 k-points, spin-polarised, 6 steps): 11 s on 16 vCPUs (AMD EPYC).", "PBEsol+U single point with band energies, 3 runs (20 atoms, 168 k-points, spin-polarised): from 38 s (bands at 145 k-points) to 72 s (bands at 15 k-points) on 16 vCPUs, summing to 2.7 min.", "PBEsol+U DFPT permittivity and Born charges with their ground state (20 atoms, 75 k-points, further k-points of its own for the field's response, spin-polarised): 2.6 min on 16 vCPUs (Intel Xeon).", "phono3py and FourPhonon, phonon Boltzmann transport with three-phonon scattering and randomly sampled four-phonon processes, after a fit of force constants to given forces (10 atoms, 1,089 three-phonon q-points): 5.1 min on 16 vCPUs (AMD EPYC).", "Together these used 19 vCPU-hours."]}}